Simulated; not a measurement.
{"formula": "HfTi2Ni2Pd2As4", "space_group": "Pm", "property": "band gap", "method": {"name": "HSE06, without phonons or spin–orbit coupling, but for the values that name the coupling", "program": "dft", "known_error": "In our tests HSE06 closed several narrow gaps, of up to 0.3 eV, and an optical one of 0.75 eV. A zero can also be false where the real crystal has a lower symmetry."}, "structure": {"cell": {"a": 6.289, "b": 3.79, "c": 7.384, "beta": 89.98}, "sites": [["Hf", "1a", 0, 0, 0], ["Ti", "1b", 0.0812, 0.5, 0.3703], ["Ti", "1b", 0.5779, 0.5, 0.5043], ["Ni", "1a", 0.8974, 0, 0.6287], ["Ni", "1b", 0.6982, 0.5, 0.1266], ["Pd", "1a", 0.4082, 0, 0.2406], ["Pd", "1b", 0.1649, 0.5, 0.7422], ["As", "1a", 0.2995, 0, 0.5616], ["As", "1a", 0.7976, 0, 0.3223], ["As", "1b", 0.3057, 0.5, 0.0554], ["As", "1b", 0.7574, 0.5, 0.8069]], "relaxed_in": "r²SCAN", "starting_structure": "a calculated one from the Open Quantum Materials Database"}, "values": {"band_gap_eV": 0.0, "band_gap_with_spin_orbit_eV": 0.0}, "ground_state": {"method": "r²SCAN", "program": "dft", "energy_above_hull_meV_per_atom": 42, "band_gap_eV": 0.0, "band_gap_with_spin_orbit_eV": 0.0, "magnetic_order": "none"}, "notes_on_the_results": {"notes": ["The valence and conduction bands overlap, by at least 0.38 eV.", "When HSE06 is made self-consistent with spin–orbit coupling, any gap is still under 0.05 eV."]}, "run_times": {"this_property": ["HSE06 single point with band energies (11 atoms, 105 k-points, bands at 16 k-points): 39 s on 16 vCPUs (AMD EPYC).", "HSE06+SOC single point with band energies (11 atoms, 105 k-points, bands at 3 k-points): 8.0 min on 32 vCPUs (Intel Xeon).", "Together these used 4.4 vCPU-hours."]}}